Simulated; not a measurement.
{"formula": "YAuSb", "space_group": "P3m1", "property": "Bader charges", "method": {"name": "r²SCAN+rVV10, with Bader's analysis of the density", "program": "our DFT code", "known_error": "In our tests on over 100 crystals, our DFT code's and VASP's mean charges of an element differed by 0.01 e in the median, and by about 0.3 e at most, in perchlorates, where our DFT code's match a calculation with all the electrons."}, "notes": ["A Bader charge is not an oxidation state: in a salt it's usually smaller, and in an alloy it also counts how the atoms share the space.", "Our own script averages the atoms' charges, and gives any maximum of the density on a bond between two like atoms of a non-metal or metalloid to those atoms.", "Electrons between the atoms, as in an electride, count as an atom's unless the density has a maximum there.", "The values leave out spin–orbit coupling."], "caution": "The crystal's structure or ground state is in some doubt; see the notes after the results.", "values": {"mean_charges_e": {"Y": 1.77, "Au": -1.23, "Sb": -0.53}, "mean_basin_volumes_Å3": {"Y": 16.3, "Au": 27.7, "Sb": 29.1}}, "structure": {"cell": {"a": 4.471, "c": 4.225}, "sites": [["Y", "1a", 0, 0, 0], ["Au", "1b", "1/3", "2/3", 0.3566], ["Sb", "1c", "2/3", "1/3", 0.5526]], "relaxed_in": "r²SCAN+rVV10", "starting_structure": "a calculated one from the Alexandria database"}, "ground_state": {"method": "r²SCAN+rVV10", "program": "our DFT code", "energy_above_hull_meV_per_atom": 101, "magnetic_order": "none"}, "notes_on_the_results": {"notes": ["The remaining notes are on the crystal's structure and ground state.", "Another structure of this formula, one built by analogy in space group P6_3/mmc, lies 84 meV per atom below the crystal."]}, "run_times": {"this_property": ["Our DFT code, r²SCAN+rVV10 single point with Bader charges (3 atoms, 3,600 k-points): 29 s on 4 vCPUs (Intel Xeon)."]}}